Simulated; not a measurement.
{"step": "Al(C2H5)Cl* → Al(C2H5)* + Cl*", "face": "γ-TiAl(110)", "about": "Part of a network of reactions for the thermal atomic layer deposition of TiAl on itself. The slab was cut from the crystal at rev-vdW-DF2's lattice (a = 2.808, c = 4.064 Å), and is 8.4 Å thick, with its lowest 57% of atoms held and Al outermost. Its indices are those of the usual four-atom cell, whose a is √2 times that one. In rev-vdW-DF2 it had the lowest surface energy, by only 1 to 3%, of 8 endings of 5 low-index faces that aren't polar, each in its smallest cell, at chemical potentials midway between those of the film's equilibria with its two neighbouring solids. In rev-vdW-DF2's tests of this slab with Cl, CO and an adatom, a finer k-mesh than the energies' moved an energy of adsorption by up to 0.02 eV (1.3%), a wider cell (where the site was the same) by 0.02 eV (1.4%), and more held layers by 0.09 eV (6.0%), where the percentages are of those energies' mean size. The film is taken to be this form of the crystal, though it may grow in another, or be amorphous. The clean slab has no moment in rev-vdW-DF2, but r²SCAN+rVV10 has a magnetic state that is 5 meV an atom lower, which isn't used.", "method": "Plane-wave PAW DFT in our DFT code. rev-vdW-DF2 made the structures and vibrations, from starts that learned potentials proposed, and r²SCAN+rVV10, optB88-vdW and RPBE are single points on those structures. optB88-vdW is close kin to rev-vdW-DF2, so their agreement shows little, and RPBE has no dispersion, so it binds large fragments too weakly. A star marks what is adsorbed. Each fragment is alone in its cell on a clean face, where a film that grows is crowded and rough. Energies are electronic, with no zero-point energy unless they say so. The slab is Al48Ti36, with its lowest 48 atoms held, in a cell of 1.37 nm² by 27.5 Å, with a dipole correction. Its k-mesh is 2×2 shifted for structures and 3×3 for energies, which are extrapolated from a Gaussian smearing of 0.2 eV. Each energy had a search for lower electronic states. rev-vdW-DF2's also tested for a magnet, and the other methods have spin only where it found one. Wavenumbers are with the slab held still, so by the reduced mass the stretch of a bond to one of its atoms is too low, by up to about half where that atom is much the lighter. Reactants and products are each at their lowest found, and apart, from runs that aren't among those timed here. Atoms count as bonded within 1.22 times the sum of their covalent radii plus 0.1 Å, and hollows of different stacking aren't told apart.", "search": "The learned potential PET-MAD began 18 scans and 40 guesses with the bonds half made, and refined the lowest, which it also tried at 24 other places. Another learned potential climbed from 32 copies of the lowest tops. DFT tried 3 of the lowest paths, and a lower one may exist. Moves between sites and conformers are taken to be faster than the step. One calculator jumped between all these structures, which is the likely cause of any warning on its trajectory's energy.", "known_errors": ["Against 15 barriers of small molecules on Ru, Rh, Ir and NiAl, derived from measurements (three are those of functionals that match molecular beams, one of them RPBE), the mean absolute error was 0.41 eV (46% of the mean size) in rev-vdW-DF2, 0.50 (55%) in r²SCAN+rVV10, 0.35 (39%) in optB88-vdW and 0.16 (18%) in RPBE. On average rev-vdW-DF2 put the 7 from the gas 0.56 eV (77%) too low, the 5 splittings on the surface 0.29 eV (31%) too low and the 3 recombinations 0.28 eV (22%) too high. In rev-vdW-DF2, 29 differences between them of over 0.2 eV (0.87 on average) were 58% off, and 86% had the right sign. So rev-vdW-DF2 missed our pass mark (0.2 eV and 25%, with differences under 50% off and 85% right in sign). RPBE met it. Trends between faces are barely tested. No measured case had a halogen, a precursor or a large ligand, or was on Mo or a silicide.", "In all 26 whole reactions that were checked against tabulated enthalpies (of metal halides, carbonyls and RuO₄), all four methods put the way from the gaseous precursor to the film too far uphill, by a mean 1.6 to 1.9 eV a molecule (47% to 57% of the mean size). Their spread doesn't show this error, and how it's shared among the steps is unknown.", "A random 162 steps were searched again on PET-MAD alone, about three times as hard and from another seed. In rev-vdW-DF2 its top was over 0.1 eV lower (about 14% of a typical barrier) in 24, and that much higher in 11. Only 10 of the lower ones were converged saddles that lead to the products, and those were at most 0.5 eV lower.", "As a test of the program alone, VASP made r²SCAN+rVV10 single points on the same structures for 1099 steps of smaller fragments without spin. Its barriers differed from our DFT code's by a mean 0.004 eV (0.6% of their mean size), and by at most 0.03."], "outcome": "The top is a saddle that was converged on DFT's forces, with a negative curvature along its mode. DFT relaxations from its two sides gave the structures before and after it. Those could stop at 0.05 eV/Å, so either may be a shelf and no true minimum.", "top_above_the_reactants_eV": {"rev-vdW-DF2": 0.17, "r²SCAN+rVV10": 0.2, "optB88-vdW": 0.16, "RPBE": 0.16, "range": "0.04 eV, 23% of their mean size (0.04 eV without RPBE)"}, "reaction_energy_eV": {"rev-vdW-DF2": 0.15, "r²SCAN+rVV10": 0.17, "optB88-vdW": 0.16, "RPBE": 0.12, "range": "0.05 eV, 33% of their mean size (0.02 eV without RPBE)", "signs": "agree"}, "rates": {"about": "By transition-state theory, at kT/h over the highest in free energy of the top and the two sides, with no tunnelling, diffusion or count of equivalent paths. Where two fragments meet, a constant is per site, and is to be multiplied by both coverages. The adsorbate's atoms vibrate harmonically on a rigid slab, with imaginary modes and those under 50 cm⁻¹ raised to that, which understates the entropy of what is loosely bound.", "°C": [200, 300, 400], "forward": {"rev-vdW-DF2_zero_point_change_to_the_top_eV": 0.0, "rev-vdW-DF2_prefactor_over_the_top_at_300_°C_per_s": "2.9e+12", "log10_rate_constant_per_s": {"rev-vdW-DF2": [10.7, 11.0, 11.3], "r²SCAN+rVV10": [10.3, 10.7, 11.0], "optB88-vdW": [10.8, 11.1, 11.3], "RPBE": [10.7, 11.1, 11.3], "range": [0.5, 0.4, 0.3], "range_without_RPBE": [0.5, 0.4, 0.3]}}, "backward": {"rev-vdW-DF2_zero_point_change_to_the_top_eV": 0.0, "rev-vdW-DF2_prefactor_over_the_top_at_300_°C_per_s": "1.5e+12", "log10_rate_constant_per_s": {"rev-vdW-DF2": [12.0, 12.1, 12.1], "r²SCAN+rVV10": [11.9, 11.9, 12.0], "optB88-vdW": [12.2, 12.2, 12.2], "RPBE": [11.7, 11.8, 11.9], "range": [0.5, 0.4, 0.3], "range_without_RPBE": [0.3, 0.3, 0.2]}}}, "in_rev-vdW-DF2": {"apart": {"Al(C2H5)Cl*": "Al to 4 Al and 1 Ti; Cl to 1 Al", "Al(C2H5)*": "Al to 4 Al and 1 Ti", "Cl*": "Cl to 2 Al"}, "along_the_path": {"before": {"eV_against_the_top_on_the_structures_mesh": -0.15, "parting_Al1–Cl9_Å": 2.43, "bonded": "Al to 4 Al and 1 Ti; Cl to 1 Al"}, "top": {"eV_against_the_top_on_the_structures_mesh": 0.0, "parting_Al1–Cl9_Å": 3.42, "bonded": "Al to 4 Al and 1 Ti; Cl to 1 Al"}, "after": {"eV_against_the_top_on_the_structures_mesh": -0.05, "parting_Al1–Cl9_Å": 3.73, "bonded": "Al to 4 Al and 1 Ti; Cl to 2 Al"}}, "at_the_top": {"bonds_to_the_slab_Å": {"Al1–Ti(s)": [2.58], "Al1–Al(s)": [2.77, 2.8, 2.91, 2.94], "Cl9–Al(s)": [2.27]}, "own_bonds_Å": {"Al1–C2": 1.98, "C2–H3": 1.1, "C2–H4": 1.1, "C2–C5": 1.54, "C5–H6": 1.1, "C5–H7": 1.1, "C5–H8": 1.1}, "bader_charge_e": -0.88, "bader_charges_e": {"Al1": 0.63, "C2": -0.67, "H3": 0.0, "H4": -0.01, "C5": 0.03, "H6": -0.03, "H7": -0.01, "H8": -0.01, "Cl9": -0.83}, "work_function_eV": {"clean": 4.29, "with_it": 4.46}, "d_band_centre_of_the_bonded_atoms_when_clean_eV": 1.13, "largest_move_of_a_slab_atom_Å": 0.2, "wavenumbers_cm-1": "40i 51 57 66 82 113 154 199 231 244 281 586 593 904 932 979 1160 1212 1361 1387 1442 1455 2919 2921 2960 2975 2992", "structure_Å": "Al1 0.00 0.00 1.24; C2 0.03 0.23 3.21; H3 0.20 -0.76 3.65; H4 0.91 0.84 3.46; C5 -1.25 0.87 3.79; H6 -1.42 1.87 3.37; H7 -1.19 0.97 4.88; H8 -2.13 0.26 3.56; Cl9 -2.13 -2.49 2.22; Ti(s) -0.08 -0.22 -1.33; Al(s) 2.08 -1.60 -0.01; Al(s) -2.20 -1.60 0.13; Al(s) 2.15 1.18 -0.03; Al(s) -2.20 1.20 -0.01"}}, "run_times": ["a search for a fragment's poses with the learned potential PET-MAD (93 atoms): 869 s on 16 vCPUs (Intel Xeon).", "a search for a step's saddles with the learned potential PET-MAD (93 atoms): 475 s on 16 vCPUs (Intel Xeon).", "rev-vdW-DF2 search for a saddle and its ends in our DFT code, with the learned potential PET-MAD choosing the steps, 2 runs (93 atoms): 514 to 776 s each on 16 vCPUs (Intel Xeon).", "rev-vdW-DF2 relaxation of a slab in our DFT code (84 atoms): 24 s on 16 vCPUs (AMD EPYC).", "rev-vdW-DF2 single point on a slab in our DFT code, with a search for lower electronic states, 3 runs (84 to 93 atoms): 22 to 347 s each on 16 vCPUs (AMD EPYC).", "r²SCAN+rVV10 single point on a slab in our DFT code, with a search for lower electronic states, 2 runs (84 to 93 atoms): 122 to 170 s each on 16 vCPUs (AMD EPYC).", "optB88-vdW single point on a slab in our DFT code, with a search for lower electronic states, 2 runs (84 to 93 atoms): 37 to 85 s each on 16 vCPUs (AMD EPYC).", "RPBE single point on a slab in our DFT code, with a search for lower electronic states, 2 runs (84 to 93 atoms): 27 to 56 s each on 16 vCPUs (AMD EPYC).", "searches for saddles and their ends with a learned potential, and not DFT (93 atoms): 26 s on one shared H100.", "rev-vdW-DF2 force constants of an adsorbate by finite differences in our DFT code, 2 runs (93 atoms): 505 to 773 s each on 16 vCPUs (AMD EPYC, Intel Xeon)."]}